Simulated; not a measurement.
{"formula": "Mg2ZnO3", "space_group": "Cmc2_1", "property": "spin–orbit splittings at the band edges", "method": {"name": "r²SCAN with spin–orbit coupling", "program": "dft", "known_error": "In our tests on 11 semiconductors with no atom heavier than tellurium, r²SCAN's split-off energies were typically 5% under the measured ones (in Carrier and Wei, arXiv:cond-mat/0403409), while its gaps are usually too narrow, and its spin splittings have had only one test against measurement (Sakano et al., arXiv:1205.3005)."}, "notes": ["The bands, and so the gap, were made self-consistent with spin–orbit coupling, with no atom moved.", "The remaining notes are on the crystal's structure and ground state.", "The gap in r²SCAN is typically 20 to 30% too narrow, by our tests."], "caution": "The crystal's structure or ground state is in some doubt; see the notes after the results.", "values": {"r²SCAN_gap_without_the_coupling_eV": 3.18, "r²SCAN_gap_with_the_coupling_eV": 3.18, "valence_top_at": "Γ", "conduction_bottom_at": "Γ", "valence_spin_splitting_meV": 0, "valence_spin_splitting_coefficient_α_eV_Å": "under 0.05", "conduction_spin_splitting_meV": 0, "conduction_spin_splitting_coefficient_α_eV_Å": "under 0.05"}, "structure": {"cell": {"a": 9.781, "b": 5.645, "c": 5.131}, "sites": [["Mg", "8b", 0.1663, 0.168, 0], ["Zn", "4a", 0, 0.3324, 0.4979], ["O", "4a", 0, 0.3329, 0.8865], ["O", "8b", 0.1677, 0.1648, 0.3856]], "relaxed_in": "r²SCAN", "starting_structure": "a calculated one from the Alexandria database"}, "ground_state": {"method": "r²SCAN", "program": "dft", "energy_above_hull_meV_per_atom": 72, "magnetic_order": "none"}, "notes_on_the_results": {"notes": ["Without the coupling, the valence edge at Γ has three levels within 123 meV. With it, the second pair of levels there lies 75 meV lower than the first, and the third 123 meV lower. The closest fit to one threefold level has a split-off energy of 12 meV. That doesn't count as a value, since unrelated levels can fit so small an energy by chance.", "Without the coupling, the conduction edge isn't a threefold level that lies clear of the other bands, so it gets no split-off energy.", "Spins at the valence edge: the band's two branches lie within 1 meV of each other. Near Γ they have no splitting that is linear in k, or one with a coefficient under 0.05 eV Å.", "Spins at the conduction edge: the band's two branches lie within 1 meV of each other. Near Γ they have no splitting that is linear in k, or one with a coefficient under 0.05 eV Å.", "The remaining notes are on the crystal's structure and ground state.", "Another structure of this formula, one from the Materials Project in space group P-3m1, lies 38 meV per atom below the crystal."]}, "run_times": {"this_property": ["r²SCAN+SOC single point with band energies (12 atoms, 72 k-points, with a search for the band edges over many further k-points): 18 s on 16 vCPUs (AMD EPYC)."]}}